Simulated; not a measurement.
{"material": "amorphous Al₆₄Si₂₅B₁₁ oxynitride with 39% N", "nominal_atomic_percent": {"Al": 27.12, "B": 4.66, "N": 22.47, "O": 35.15, "Si": 10.59}, "how_its_cells_were_made": "The learned potential PET-MAD-S 1.6 cooled 6 melts of about 99 atoms (starting temperature 3900 to 4400 K) at 110 to 120 K/ps, with its pressure corrected to DFT's, to 45% of their starting temperature, and then to 300 K in a few ps. VASP, in r²SCAN+rVV10 without spin, then relaxed each glass's atoms and volume at 0 K. Springs kept the hot anions from pairing. So fast a quench leaves more disorder than a real glass has, and the composition may really crystallise or unmix.", "cell": "Number 5 of 6. One cell's values scatter about the glass's.", "atoms_in_the_cell": {"Al": 27, "B": 5, "N": 22, "O": 35, "Si": 10}, "structure": {"method": "A learned potential's quench, last relaxed in r²SCAN+rVV10 by our DFT code.", "cubic_cell_side_angstrom": 10.125, "positions_angstrom": {"Al": [[7.9, 6.77, 8.07], [0.07, 7.7, 0.39], [1.3, 5.05, 9.23], [8.82, 9.62, 5.28], [1.48, 9.93, 3.42], [9.67, 2.08, 3.13], [1.39, 4.36, 4.18], [0.18, 7.4, 3.77], [6.5, 1.92, 3.04], [5.33, 7.3, 2.21], [8.79, 9.66, 2.38], [4.65, 1.76, 0.4], [8.09, 2.5, 5.61], [3.73, 2.46, 4.19], [5.83, 0.35, 5.51], [4.75, 4.9, 3.27], [5.25, 7.64, 6.4], [0.44, 0.36, 8.39], [6.52, 2.51, 8.55], [7.72, 0.69, 0.06], [3.46, 5.05, 5.7], [1.11, 2.79, 6.23], [7.5, 5.71, 0.31], [7.4, 4.51, 3.09], [10.11, 5.04, 1.83], [9.6, 2.76, 0.27], [8.69, 4.13, 7.83]], "B": [[2.7, 1.33, 2.15], [8.65, 9.38, 7.74], [6.36, 9.73, 2.04], [7.35, 7.98, 0.36], [0.56, 0.59, 0.63]], "N": [[8.03, 2.69, 3.75], [1.83, 0.32, 1.56], [1.57, 4.68, 6.07], [6.13, 7.08, 0.45], [7.39, 9.21, 1.03], [8.49, 7.31, 9.85], [7.02, 3.38, 6.94], [9.37, 0.97, 1.32], [8.35, 4.9, 1.6], [3.68, 6.91, 5.67], [9.87, 0.12, 3.89], [3.87, 5.79, 9.71], [3.16, 4.19, 3.92], [4.97, 8.25, 8.21], [4.59, 0.61, 6.95], [3.35, 8.0, 0.47], [6.63, 6.32, 6.52], [5.1, 3.13, 9.45], [0.93, 9.28, 9.81], [3.79, 0.33, 9.65], [9.15, 5.89, 6.88], [1.19, 6.06, 0.73]], "O": [[3.81, 6.21, 2.25], [3.53, 2.23, 1.67], [0.99, 7.29, 5.63], [5.24, 9.02, 2.36], [6.3, 0.69, 8.89], [1.59, 1.19, 7.3], [0.34, 3.29, 1.84], [0.51, 5.69, 3.42], [7.76, 8.44, 7.46], [6.11, 1.16, 1.38], [2.52, 9.56, 5.68], [9.74, 9.6, 6.88], [9.5, 2.84, 6.75], [6.12, 6.07, 3.15], [1.9, 8.22, 3.67], [0.64, 2.78, 4.43], [4.51, 4.73, 7.35], [9.8, 8.1, 2.16], [7.43, 5.14, 8.78], [5.26, 1.56, 4.32], [8.78, 0.07, 8.82], [9.91, 4.14, 9.19], [5.22, 4.51, 5.12], [7.6, 0.74, 5.81], [2.68, 1.14, 3.52], [2.92, 2.25, 5.77], [5.85, 8.8, 5.31], [2.47, 3.82, 8.86], [7.99, 2.43, 9.58], [7.2, 0.07, 3.16], [5.83, 3.6, 2.66], [0.7, 1.59, 9.71], [8.16, 5.16, 4.55], [8.72, 7.77, 4.79], [1.28, 6.43, 8.16]], "Si": [[4.67, 7.34, 9.59], [4.02, 4.28, 8.93], [6.0, 4.69, 6.52], [2.89, 6.42, 0.89], [8.09, 6.37, 5.55], [2.49, 7.96, 5.25], [2.99, 0.79, 6.52], [4.91, 9.97, 8.44], [0.73, 6.03, 6.71], [2.6, 9.49, 0.23]]}}, "density": {"method": "The volume that VASP's r²SCAN+rVV10 gave after the learned potential's quench.", "known_error": "It was 4% from the measured density (root mean square) in 45 oxide glasses and dense films.", "g_per_cm3": 3.09}, "thermal_conductivity": {"method": "Calculated by the harmonic theory of Allen and Feldman, in r²SCAN+rVV10 without spin, by our plane-wave PAW DFT code. That relaxed the cell's atoms again at its volume, to 0.003 eV/Å, and found its force constants by perturbation theory, at 500 eV and Γ. They were interpolated to 4×4×4 wavevectors, with the long-ranged forces of the Born charges. A mode's diffusivity sums its couplings to the others by the heat flux, and we gave that sum's delta function a Gaussian's standard deviation of 1.7 meV, which is four spacings of the lower half of the modes. The modes have Bose–Einstein statistics, and the structure is frozen at every temperature. Anharmonicity, the long free paths of sound waves, any electrons' heat and a film's interfaces are left out.", "known_error": "It usually reads low, and it failed its check on films. For about 55 bulk oxide glasses at room temperature, it gave a median 0.8 of the measured value, and 0.65 to 1.1 for eight in ten. About a quarter of those were measured as diffusivities, which we multiplied by our own heat capacities. For 19 oxide and nitride films the median was 0.8 too, but that range was 0.5 to 1.6, and it predicted the changes between one laboratory's films no better than assuming none. In–Zn and In–Ga–Zn oxides read 0.45 to 0.75, and no oxide of Hf or Zr could be checked. Other temperatures are nearly unchecked, and the cold values can be much lower still, as Si₃N₄'s was at 100 K.", "cautions": ["Some of these results are doubtful; see the notes after them."], "at_300_k_w_per_m_k": 1.37, "along_x_y_and_z_at_300_k_w_per_m_k": [1.39, 1.41, 1.33], "by_temperature_w_per_m_k": {"100 K": 0.52, "150 K": 0.829, "200 K": 1.07, "250 K": 1.24, "300 K": 1.37, "400 K": 1.55, "500 K": 1.65, "600 K": 1.71}, "notes_on_the_results": {"cautions": ["In this cell, halving or doubling the Gaussian changes the value at 100 K by 12%."]}}, "dielectric_response": {"method": "Perturbation theory in r²SCAN+rVV10 by our DFT code, on a shifted 2×2×2 mesh, with the ions' part from the harmonic modes at Γ. One soft mode can dominate that part in a cell.", "known_error": "These weren't themselves checked against measurements. In 356 oxide cells both constants were a median 2% above those of a method in VASP, whose static constant erred by about 25% against measured oxides. That one was 1.6 to 1.8 times too high for five of nine films with much La or Zr, and only 0.4 to 0.6 of the four highest measured constants, those of Nb₂O₅, SrTa₂O₆, LaLuO₃ and a bismuth borate.", "electronic_dielectric_constant": 3.3, "static_dielectric_constant": 9.02, "mean_born_charges_e": {"Al": 2.8, "B": 2.04, "N": -2.25, "O": -1.93, "Si": 3.13}}, "run_times": ["r²SCAN+rVV10 relaxation, perturbation theory with a field and Allen–Feldman sums in our DFT code (99 atoms): 311 s on 16 vCPUs (AMD EPYC)."]}